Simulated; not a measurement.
{"formula": "ZnMnS2", "space_group": "P3m1", "property": "surface energy and band edges", "of": {"face": "(0 0 0 1)", "terminations": ["Zn, with S at 0.77 Å beneath it as cut", "S, with Mn at 0.86 Å beneath it as cut"]}, "method": {"name": "r²SCAN on a slab", "program": "dft"}, "notes": ["The cut breaks 7.8 Zn–S (2.34 Å) bonds per nm², for the two new faces together.", "The slab's two sides differ, so its energy and stress are their means, and any pair of numbers is in the order of the terminations.", "The slab is bare and stoichiometric. A learned potential (PET-OMat) chose its cut.", "The remaining notes are on the crystal's structure and ground state.", "r²SCAN can choose the wrong magnetic order, or give one to a crystal that really has none."], "caution": "Some of these results are doubtful; see the notes after them.", "values": {"mean_surface_energy_J_per_m2": null, "ionisation_energy_eV": null, "electron_affinity_eV": null}, "structure": {"cell": {"a": 3.851, "c": 6.393}, "sites": [["Zn", "1a", 0, 0, 0], ["Mn", "1b", "1/3", "2/3", 0.4988], ["S", "1a", 0, 0, 0.6338], ["S", "1b", "1/3", "2/3", 0.1204]], "relaxed_in": "r²SCAN", "starting_structure": "a calculated one from the Materials Project", "slab": {"atoms": 48, "thickness_A": 19.2, "surface_cell": {"a": 6.68, "b": 7.69, "gamma": 90.0}}}, "ground_state": {"method": "r²SCAN", "program": "dft", "energy_above_hull_meV_per_atom": 17, "magnetic_order": "antiferromagnetic"}, "notes_on_the_results": {"notes": ["As cut, the slab has an electric field inside, from a polar cut or from charge that passes between its sides, and it wasn't relaxed. Another termination of this face needn't have one. Such a field tilts a slab's levels, and makes its energy depend on its thickness. So its figures are unreliable, and none is given as a value.", "The remaining notes are on the crystal's structure and ground state.", "A non-collinear magnetic order, of which none was calculated, is likely to be lower.", "In its magnetic order, a distortion strains the crystal by up to 0.2% and shifts atoms by up to 0.02 Å, which is averaged out in the structure that is given.", "Without a U, the gap in r²SCAN of a compound with moments on an open d shell can be several times too narrow."], "on_the_method": {"known_error": "None applies, since it gives no value."}}, "run_times": {"this_property": ["The learned potential PET-OMat, first guess at the structure, which DFT may not use (16 atoms): 10 s on 4 vCPUs (AMD EPYC).", "The learned potential PET-OMat, screening and relaxations of candidate slabs, 5 runs: from 35 s (at most 96 atoms, 1 face) to 8.4 min (at most 96 atoms, 11 faces) on 16 vCPUs (AMD EPYC), summing to 14 min.", "r²SCAN relaxation in a fixed cell, 6 runs (9 k-points, spin-polarised, cell with vacuum): from 30 s (32 atoms, 4 steps) to 71 s (48 atoms, 5 steps) on 16 vCPUs (AMD EPYC), summing to 4.4 min.", "r²SCAN single point, 17 runs (spin-polarised): from 9 s (16 atoms, 54 k-points) to 13 min (96 atoms, 30 k-points, cell with vacuum) on 16 vCPUs (AMD EPYC), summing to 31 min.", "r²SCAN single point, 4 runs (spin-polarised): from 18 s (16 atoms, 36 k-points) to 39 s (32 atoms, 4 k-points, cell with vacuum) on 4 vCPUs (AMD EPYC), summing to 1.8 min.", "r²SCAN single point with band energies, 3 runs (48 atoms, 12 k-points, bands at 20 k-points, spin-polarised, cell with vacuum): 1.7 to 1.9 min each on 16 vCPUs (AMD EPYC), summing to 5.3 min.", "r²SCAN single point with band energies (16 atoms, 24 k-points, bands at 1 k-point, spin-polarised): 16 s on 4 vCPUs (AMD EPYC).", "HSE06 single point with band energies (16 atoms, 24 k-points, bands at 2 k-points, spin-polarised): 63 s on 16 vCPUs (AMD EPYC).", "HSE06 single point, 3 runs (32 atoms, 4 k-points, spin-polarised, cell with vacuum): 39 to 60 s each on 16 vCPUs (AMD EPYC), summing to 2.6 min.", "Together these used 16 vCPU-hours.", "These runs were for 6 cuts of its faces together."]}}